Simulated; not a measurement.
{"formula": "Cu4Al", "space_group": "P2_1/m", "property": "relaxed structure and formation energy", "method": {"name": "r²SCAN", "program": "dft", "known_error": "On alloys and other crystals with few anions or none in our tests, it missed measured formation enthalpies by 0.05 eV per atom and volumes by 1.5% on average. Its competing phases and elements may have used any of our builds. Put on one zero, their energies agreed within 0.13 meV per atom in nine of ten, but about one magnetic run in fifty ended in another state."}, "notes": ["A learned potential took the relaxation's first steps, and DFT finished it. No distortion of lower symmetry was looked for, except any that an order of spins or orbitals brings, so the crystal may be unstable against one.", "The hull is built from a list of measured and predicted phases of these elements, in the same method. Most of those were relaxed by a learned potential and then loosely by DFT, which in a few left the potential's cell as it was.", "In our tests the cohesive energies of 22 transition metals missed by 0.4 eV per atom on average, and a compound carries its elements' errors in proportion.", "The states at the Fermi level are averaged over about 0.1 eV.", "A label such as Cu1 counts that element's sites, in the structure's order.", "The formation energy is relative to fcc Cu and fcc Al."], "structure": {"cell": {"a": 4.434, "b": 4.19, "c": 6.798, "beta": 109.36}, "sites": [["Cu", "2e", 0.0351, 0.25, 0.4019], ["Cu", "2e", 0.2291, 0.25, 0.7989], ["Cu", "2e", 0.6336, 0.25, 0.6018], ["Cu", "2e", 0.8344, 0.25, 1.0007], ["Al", "2e", 0.4353, 0.25, 0.2025]], "relaxed_in": "r²SCAN", "before_relaxation": {"source": "a guess, made by putting other elements into another crystal's structure, and relaxing or resizing it with learned potentials", "space_group": "P2_1/m", "cell": {"a": 4.442, "b": 4.193, "c": 6.799, "beta": 109.04}, "sites": [["Cu", "2e", 0.0331, 0.25, 0.4004], ["Cu", "2e", 0.2302, 0.25, 0.7984], ["Cu", "2e", 0.6323, 0.25, 0.6005], ["Cu", "2e", 0.8341, 0.25, 0.9999], ["Al", "2e", 0.4325, 0.25, 0.2011]]}}, "values": {"formation_energy_eV_per_atom": -0.162, "energy_above_hull_meV_per_atom": 1, "cohesive_energy_eV_per_atom": 4.0, "band_gap_eV": 0.0, "states_at_fermi_level_per_eV_per_atom": 0.28, "unenhanced_sommerfeld_coefficient_mJ_per_K2_per_mol_of_atoms": 0.66, "density_g_per_cm3": 7.84, "volume_Å3_per_atom": 11.92, "magnetic_order": "none", "dimensions_of_bonding": 3, "is_polar": false, "nearest_neighbours_Å": {"Cu–Cu": 2.53, "Cu–Al": 2.55}, "neighbours": {"Cu1": "10 Cu (2 at 2.55, 6 at 2.56 and 2 at 2.57 Å) and 2 Al at 2.55 and 2.57 Å [anticuboctahedron]", "Cu2": "9 Cu at 2.53 to 2.58 Å and 3 Al (2 at 2.57 and 1 at 2.59 Å) [anticuboctahedron]", "Cu3": "9 Cu at 2.53 to 2.57 Å and 3 Al (2 at 2.55 and 1 at 2.56 Å) [anticuboctahedron]", "Cu4": "8 Cu (4 at 2.56, 3 at 2.57 and 1 at 2.58 Å) and 4 Al (1 at 2.56, 1 at 2.57 and 2 at 2.58 Å) [anticuboctahedron]", "Al": "12 Cu at 2.55 to 2.59 Å [anticuboctahedron]"}, "shortest_distances_of_other_pairs_Å": {"Al–Al": 3.65}, "lowest_mixture_of_other_formulas": [{"formula": "Cu10Al3", "space_group": "P6_3/m", "share_of_atoms": 0.52, "formation_energy_eV_per_atom": -0.188, "structure_is_by_analogy": true}, {"formula": "Cu5Al", "space_group": "P-62m", "share_of_atoms": 0.48, "formation_energy_eV_per_atom": -0.137, "structure_is_from": "Alexandria"}], "energy_above_that_mixture_meV_per_atom": 1}, "notes_on_the_results": {"notes": ["Another structure of this formula, one from Alexandria in space group C2/m, lies 5 meV per atom above the crystal, which counts as a tie, and has nearly the same volume.", "The relaxed crystal is itself among the listed phases, one built by analogy with a form of CuAu₃Al.", "No lower state came from starting with parallel spins."]}, "run_times": {"relaxation_and_ground_state": ["The learned potential PET-MAD, first guess at the structure, which DFT may not use (10 atoms): 12 s on 4 vCPUs (Intel Xeon).", "r²SCAN single point, 2 runs (10 atoms): 13 s (72 k-points, spin-polarised) and 14 s (270 k-points, light settings) on 4 vCPUs (AMD EPYC).", "r²SCAN single point, 3 runs (10 atoms): from 8 s (270 k-points, spin-polarised, light settings) to 12 s (756 k-points) on 16 vCPUs (AMD EPYC), summing to 30 s.", "r²SCAN relaxation, 2 runs (10 atoms, 5 steps): 11 s (324 k-points) and 19 s (756 k-points) on 16 vCPUs (AMD EPYC).", "r²SCAN single point with band energies (10 atoms, 378 k-points, bands at 492 k-points): 15 s on 16 vCPUs (AMD EPYC).", "Together these used 23 vCPU-minutes."]}}